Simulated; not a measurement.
{"formula": "CeGdGa2I2", "space_group": "P3m1", "property": "a calculation that gave no result", "of": {"calculation": "a Mössbauer calculation", "settings": {"element": "Gd"}}, "method": {"name": "a Mössbauer calculation, for the crystal as relaxed in r²SCAN+rVV10", "program": "dft"}, "notes": ["The remaining notes are on the crystal's structure and ground state.", "r²SCAN leaves the 4f electron of trivalent Ce at the Fermi level, which can make an insulator a metal. A partly filled 4f shell has several states in r²SCAN, and a calculation can end in one that is up to 0.1 eV per atom above the lowest.", "Without a U, r²SCAN+rVV10 can turn an insulating oxide or halide with moments into a metal.", "r²SCAN+rVV10 can give a metal moments that are too large, or that the real one lacks, and can choose the wrong order."], "structure": {"cell": {"a": 4.239, "c": 11.654}, "sites": [["Ce", "1a", 0, 0, 0], ["Gd", "1a", 0, 0, 0.3547], ["Ga", "1b", "1/3", "2/3", 0.1543], ["Ga", "1c", "2/3", "1/3", 0.2083], ["I", "1b", "1/3", "2/3", 0.5261], ["I", "1c", "2/3", "1/3", 0.8181]], "relaxed_in": "r²SCAN+rVV10", "starting_structure": "a calculated one from the Open Quantum Materials Database"}, "ground_state": {"method": "r²SCAN+rVV10", "program": "dft", "energy_above_hull_meV_per_atom": 1, "magnetic_order": "antiferromagnetic"}, "notes_on_the_results": {"notes": ["The electrons settled in another state when they were calculated again.", "The remaining notes are on the crystal's structure and ground state.", "Spin–orbit coupling takes the ground state's density of states at the Fermi level from 0.07 to 0.00 per eV per atom."]}, "run_times": {"this_calculation": ["r²SCAN+rVV10 single point with electric field gradients, 4 runs (12 atoms, 120 k-points, spin-polarised): 4.7 to 13 min each on 16 vCPUs (Intel Xeon), summing to 37 min."]}}